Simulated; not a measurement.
{"formula": "Cu2(OH)3Cl", "space_group": "P2_1/m", "property": "electric field gradients and quadrupole couplings", "method": {"name": "r²SCAN+U+rVV10 (U = 3 eV on Cu)", "program": "dft", "known_error": "In our tests on 74 crystals, none a known magnet or with a U, 83 quadrupole couplings lay typically 10% from the measured ones, but small ones can be far off, and in four salts with nearly degenerate d orbitals Fe's Mössbauer splittings were mostly 1.6 to 3 times too large."}, "notes": ["The gradients are for atoms at rest. Vzz is the tensor's principal value of largest size. A coupling is the size of eQVzz/h, for the isotope's tabulated quadrupole moment Q (Stone, IAEA, INDC(NDS)-0833, 2021). A site's number counts its element's sites in the structure's order.", "The gradients are those of the magnetic state, whose order, uneven filling of the orbitals or slight distortion can give a site a gradient or an asymmetry that the structure's symmetry forbids. Where it makes a site's atoms differ, the largest is given. An NQR line leaves out the hyperfine field of that order, which would split it.", "Our tests had no ²H. Where water or a CH₃, NH₃ or NH₄ group turns, a measured coupling is an average, and can be far smaller.", "The remaining notes are on the crystal's structure and ground state.", "A real form can lie above another if it is made at high pressure or temperature. DFT can also misrank two forms, as r²SCAN puts rutile above anatase, and hcp Co above bcc.", "In our tests on ten oxides and oxychlorides of divalent Cu, the gap in r²SCAN with a U missed measured ones by 0.4 eV on average, and was from 1.0 too narrow to 0.4 too wide.", "r²SCAN+U+rVV10 can choose the wrong magnetic order, or give one to a crystal that really has none."], "caution": "The crystal's structure or ground state is in some doubt; see the notes after the results.", "values": {"sites": {"Cu1": {"Vzz_1e21_V_per_m2": -13.3, "asymmetry": 0.15, "Vzz_axis": "at 90° to its shortest bond (to O)", "isotope": "63Cu", "quadrupole_coupling_size_MHz": 70.7, "highest_NQR_line_MHz": 35.5}, "Cu2": {"Vzz_1e21_V_per_m2": -18.4, "asymmetry": 0.17, "Vzz_axis": "at 88° to its shortest bond (to O)", "isotope": "63Cu", "quadrupole_coupling_size_MHz": 97.9, "highest_NQR_line_MHz": 49.2}, "O1": {"Vzz_1e21_V_per_m2": 10.1, "asymmetry": 0.46, "isotope": "17O", "quadrupole_coupling_size_MHz": 6.26, "highest_NQR_line_MHz": 1.81}, "O2": {"Vzz_1e21_V_per_m2": 8.64, "asymmetry": 0.12, "isotope": "17O", "quadrupole_coupling_size_MHz": 5.35, "highest_NQR_line_MHz": 1.6}, "H1": {"Vzz_1e21_V_per_m2": 4.02, "asymmetry": 0.02, "isotope": "2H", "quadrupole_coupling_size_MHz": 0.278, "highest_NQR_line_MHz": 0.21}, "H2": {"Vzz_1e21_V_per_m2": 3.79, "asymmetry": 0.01, "isotope": "2H", "quadrupole_coupling_size_MHz": 0.262, "highest_NQR_line_MHz": 0.197}, "Cl": {"Vzz_1e21_V_per_m2": 3.21, "asymmetry": 0.53, "isotope": "35Cl", "quadrupole_coupling_size_MHz": 6.34, "highest_NQR_line_MHz": 3.31}}}, "structure": {"cell": {"a": 5.593, "b": 6.075, "c": 5.657, "beta": 93.17}, "sites": [["Cu", "2a", 0, 0, 0], ["Cu", "2e", 0.4996, 0.25, 0.9889], ["O", "2e", 0.1272, 0.25, 0.1731], ["O", "4f", 0.317, 0.5067, 0.854], ["H", "2e", 0.0745, 0.25, 0.3337], ["H", "4f", 0.3008, 0.5306, 0.6833], ["Cl", "2e", 0.7952, 0.25, 0.6298]], "relaxed_in": "r²SCAN+U+rVV10 (U = 3 eV on Cu)", "starting_structure": "a measured one from the Crystallography Open Database"}, "ground_state": {"method": "r²SCAN+U+rVV10", "program": "dft", "energy_above_hull_meV_per_atom": 6, "magnetic_order": "antiferromagnetic"}, "notes_on_the_results": {"notes": ["By Löwdin's projections, Cu1's d orbitals hold 9.27 electrons, and dxy + dx²−y² − (dxz + dyz)/2 − dz² is −0.65, with z along the axis of Vzz; Cu2's d orbitals hold 9.25 electrons, and dxy + dx²−y² − (dxz + dyz)/2 − dz² is −0.69, with z along the axis of Vzz. These counts move charge from anions to cations, so they compare only between sites with like neighbours, and to about 0.03 electron. A positive imbalance makes Vzz more positive, but uneven p orbitals, which aren't counted, often outweigh it.", "The remaining notes are on the crystal's structure and ground state.", "The crystal lies 6 meV per atom above another structure of this formula, a measured one (COD 9007718) in space group Pnma.", "The electrons with a U may settle in several states, and this is the lowest that a search found in this cell."]}, "run_times": {"this_property": ["r²SCAN+U+rVV10 single point with electric field gradients (36 atoms, 108 k-points, spin-polarised): 41 s on 16 vCPUs (AMD EPYC).", "r²SCAN+U+rVV10 single point (36 atoms, 108 k-points, spin-polarised): 49 s on 16 vCPUs (AMD EPYC).", "Together these used 24 vCPU-minutes."]}}